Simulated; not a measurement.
{"formula": "CuSeO3·2H2O", "space_group": "P2_12_12_1", "property": "relaxed structure and formation energy", "method": {"name": "r²SCAN", "program": "dft", "known_error": "On oxides and halides in our tests, it missed measured formation enthalpies by 0.07 eV per atom and volumes by 1% on average. Its competing phases and elements may have used any of our builds. Put on one zero, their energies agreed within 0.13 meV per atom in nine of ten, but about one magnetic run in fifty ended in another state."}, "notes": ["The hull is built from a list of measured and predicted phases of these elements, in the same method. Most of those were relaxed by a learned potential and then loosely by DFT, which in a few left the potential's cell as it was.", "In our tests the cohesive energies of 22 transition metals missed by 0.4 eV per atom on average, and a compound carries its elements' errors in proportion.", "The formation energy leaves out zero-point energy, which matters with so much hydrogen.", "A label such as H1 counts that element's sites, in the structure's order.", "The formation energy is relative to fcc Cu, H₂ molecules, trigonal Se and O₂ molecules.", "Our list of phases has no other structure of this formula, so none was compared.", "r²SCAN binds monovalent Cu in oxides too weakly against divalent Cu and the metal, by about 0.1 eV for each Cu atom in our test against measurement. So it makes Cu₂O unstable against CuO and Cu, though the real one is stable.", "r²SCAN can choose the wrong magnetic order, or give one to a crystal that really has none."], "caution": "Some of these results are doubtful; see the notes after them.", "structure": {"cell": {"a": 6.606, "b": 7.365, "c": 9.174}, "sites": [["Cu", "4a", 0.2277, 0.0381, 0.4029], ["H", "4a", -0.0105, 0.9491, 0.1576], ["H", "4a", 0.0694, 0.6477, 0.3189], ["H", "4a", 0.1213, 0.3159, 0.5563], ["H", "4a", 0.1901, 0.6238, 0.9592], ["Se", "4a", 0.0224, 0.791, 0.6403], ["O", "4a", 0.002, 0.9793, 0.5315], ["O", "4a", 0.0191, 0.8915, 0.8096], ["O", "4a", 0.046, 0.064, 0.1901], ["O", "4a", 0.1884, 0.2959, 0.4603], ["O", "4a", 0.2228, 0.2177, 0.8618]], "relaxed_in": "r²SCAN", "before_relaxation": {"source": "a measured one from the Crystallography Open Database", "space_group": "P2_12_12_1", "cell": {"a": 6.666, "b": 7.373, "c": 9.169}, "sites": [["Cu", "4a", 0.2315, 0.036, 0.4047], ["H", "4a", 0.03, 0.947, 0.123], ["H", "4a", 0.102, 0.602, 0.291], ["H", "4a", 0.124, 0.368, 0.532], ["H", "4a", 0.164, 0.661, 0.96], ["Se", "4a", 0.0216, 0.7932, 0.6417], ["O", "4a", 0.0089, 0.9767, 0.5309], ["O", "4a", 0.0167, 0.8937, 0.8086], ["O", "4a", 0.0413, 0.0584, 0.1918], ["O", "4a", 0.2003, 0.2928, 0.466], ["O", "4a", 0.2199, 0.2204, 0.8635]]}}, "values": {"formation_energy_eV_per_atom": -0.938, "energy_above_hull_meV_per_atom": 0, "cohesive_energy_eV_per_atom": 3.66, "band_gap_eV": 1.76, "gap_is_direct": false, "least_direct_gap_eV": 1.77, "density_g_per_cm3": 3.37, "volume_Å3_per_atom": 10.14, "magnetic_order": "antiferromagnetic", "kind_of_order_is_decided_in_this_method": true, "net_moment_μB_per_formula_unit": 0.0, "dimensions_of_bonding": 3, "is_polar": false, "nearest_neighbours_Å": {"H–O": 0.97, "Se–O": 1.71, "Cu–O": 1.95}, "neighbours": {"Cu": "5 O (3 at 1.95, 1 at 1.99 and 1 at 2.30 Å) [CuO₅ square pyramid]", "H1": "1 O at 0.97 Å, facing 1 O at 1.96 Å (O–H···O 155°)", "H2, H3 and H4": "1 O at 0.98 to 1.00 Å, facing 1 O at 1.64 to 1.74 Å (O–H···O 165 to 175°)", "Se": "3 O (2 at 1.71 and 1 at 1.72 Å) [SeO₃ trigonal pyramid]", "O1 and O2": "1 H at 1.64 to 1.66 Å (bonded to another atom), 1 Se at 1.71 to 1.72 Å and 1 Cu at 1.95 Å (Se–O–Cu 118 to 120°)", "O3": "2 H at 0.97 and 0.98 Å (103° apart) and 1 Cu at 2.30 Å", "O4": "2 H at 1.00 Å (106° apart) and 1 Cu at 1.99 Å", "O5": "1 Se at 1.71 Å and 1 Cu at 1.95 Å (Se–O–Cu 118°)"}, "lowest_mixture_of_other_formulas": [{"formula": "Cu2(SeO3)2·H2O", "space_group": "P2_1/c", "share_of_atoms": 0.591, "formation_energy_eV_per_atom": -0.851, "structure_is_from": "the Materials Project"}, {"formula": "H2O", "space_group": "Cmc2_1", "share_of_atoms": 0.409, "formation_energy_eV_per_atom": -1.045, "structure_is_from": "the Materials Project"}], "energy_above_that_mixture_meV_per_atom": -8}, "measured": ["Measured at an unlisted temperature: a = 6.674 Å, b = 7.398 Å and c = 9.161 Å (Robinson et al., American Mineralogist 77, 834, 1992; COD 9001490). The relaxed volume is 1.3% smaller. In the measured cell, the relaxed fractional coordinates put every atom but H within 0.06 Å of its measured place, and every H within 0.37 Å. A measured place of H is often rough, above all where it was found with X-rays, which hardly see H and put it too near the atom that it is bonded to.", "The calculation began from the structure of COD 9014623 (Neues Jahrbuch für Mineralogie, Monatshefte, page 551, 1989).", "Measured: density 3.31 g/cm³ (chalcomenite).", "Measured: density 3.31 g/cm³ (orthorhombic, 298 K).", "Measured: density 3.35 g/cm³ (chalcomenite, single crystal, specific gravity).", "Measured: formation enthalpy -998.6 kJ/mol for CuSeO3(H2O)2 (single crystal, 298.15 K, reaction calorimetry).", "Measured: formation enthalpy -998.6 kJ/mol for CuSeO3(H2O)2, or -0.94089 eV/atom (single crystal, 298.15 K, reaction calorimetry).", "Measured: volume 10.24 Å³/atom (diffraction)."], "notes_on_the_results": {"notes": ["DFT reaches this structure both by itself and after a learned potential has taken the relaxation's first steps. No distortion of lower symmetry was looked for, except any that an order of spins or orbitals brings, so the crystal may be unstable against one.", "Through its 5 O, Cu shares corners with 3 Se. Through its 3 O, Se shares corners with 3 Cu.", "The relaxed crystal is itself among the listed phases, one from the Materials Project, and the Materials Project or the COD lists a sample in its space group.", "The band gap is indirect, from a point near k = (0.33, 0.25, 0) to the zone-boundary point k = (0.5, 0, 0). At their nearest, the two edges' k-points lie 0.27 Å⁻¹ apart. The least direct gap lies at a point near k = (0.4, 0.17, 0). Here k is in the reciprocal axes of the conventional cell.", "Without a U, the gap in r²SCAN of a compound with moments on an open d shell can be several times too narrow."]}, "run_times": {"relaxation_and_ground_state": ["The learned potential PET-MAD, first guess at the structure, which DFT may not use (44 atoms): 23 s on 4 vCPUs (Intel Xeon).", "r²SCAN single point, 18 runs (spin-polarised): from 12 s (44 atoms, 24 k-points, light settings) to 42 s (88 atoms, 16 k-points, light settings) on 16 vCPUs (AMD EPYC), summing to 6.6 min.", "r²SCAN single point (44 atoms, 24 k-points, light settings): 23 s on 4 vCPUs (AMD EPYC).", "r²SCAN relaxation, 2 runs (44 atoms, spin-polarised): 32 s (24 k-points, 7 steps) and 37 s (3×3×3 k-mesh, 8 steps) on 16 vCPUs (AMD EPYC).", "r²SCAN single point with band energies, 2 runs (44 atoms, 96 k-points, spin-polarised): 67 s (bands at 34 k-points) and 1.7 min (bands at 77 k-points) on 16 vCPUs (AMD EPYC).", "Together these used 2.9 vCPU-hours."]}}